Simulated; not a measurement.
{"formula": "Ba2HgS5", "space_group": "Pnma", "property": "relaxed structure and ground state", "method": {"name": "PBE", "program": "dft", "in_general": "The crystal is relaxed with density functional theory in a plane-wave PAW code, using PBE, a GGA functional, with spin. DFT starts from a learned potential's guess (PET-MAD or PET-OMat) where that lies near the starting structure, and from the starting structure too where the guess goes far. A few collinear magnetic orders are tried wherever a moment survives, and the relaxation keeps the starting symmetry unless such an order lowers it. All this is at 0 K, for perfectly ordered crystals, without zero-point energy, spin–orbit coupling, a Hubbard U or long-range dispersion forces."}, "structure": {"cell": {"a": 12.246, "b": 8.803, "c": 8.497}, "sites": [["Ba", "8d", 0.1895, 0.0059, 0.1438], ["Hg", "4c", 0.4914, 0.25, 0.9886], ["S", "4c", 0.1778, 0.25, 0.4418], ["S", "4c", 0.3056, 0.25, 0.9098], ["S", "4c", 0.4731, 0.25, 0.434], ["S", "8d", 0.0678, 0.5529, 0.8094]], "relaxed_in": "PBE", "starting_structure": "a measured one from the Crystallography Open Database", "before_relaxation": {"space_group": "Pnma", "cell": {"a": 12.19, "b": 8.677, "c": 8.371}, "sites": [["Ba", "8d", 0.1895, 0.0067, 0.1435], ["Hg", "4c", 0.491, 0.25, 0.9878], ["S", "4c", 0.177, 0.25, 0.4436], ["S", "4c", 0.3062, 0.25, 0.9091], ["S", "4c", 0.4736, 0.25, 0.4327], ["S", "8d", 0.0674, 0.5513, 0.8046]]}}, "values": {"volume_Å3_per_atom": 28.63, "density_g_per_cm3": 4.61, "formation_energy_eV_per_atom": -1.17, "band_gap_eV": 1.63, "least_direct_gap_eV": 1.63, "magnetic_order": "none"}, "measured": ["Measured at an unlisted temperature: a = 12.190 Å, b = 8.677 Å and c = 8.371 Å (Islam et al., Inorganic Chemistry, 2014; COD 4338118). The relaxed volume is 3.5% larger. In the measured cell, the relaxed fractional coordinates put every atom within 0.05 Å of its measured place."], "notes_on_the_results": {"notes": ["Relaxed Ba₂HgS₅: space group Pnma, 32 atoms in the primitive cell, 28.63 Å³ per atom, 4.61 g/cm³", "Neighbours: Ba has 9 S at 3.19 to 3.50 Å. Hg has 2 S at 2.36 and 2.37 Å (178° apart) [2 more S at 3.31 Å]. S1 has 1 Hg at 2.36 Å and 4 Ba (2 at 3.27 and 2 at 3.32 Å). S2 has 1 Hg at 2.37 Å and 4 Ba (2 at 3.19 and 2 at 3.25 Å). S3 has 2 S at 2.09 Å (112° apart) and 4 Ba (2 at 3.48 and 2 at 3.50 Å). S4 has 1 S at 2.09 Å and 3 Ba (1 at 3.20, 1 at 3.25 and 1 at 3.31 Å).", "Formation energy: −1.170 eV per atom, from bcc Ba (space group Im-3m), bcc Hg (space group Im-3m; PBE puts this form 12 meV per atom lower than α-Hg) and orthorhombic S₈ (space group Fddd).", "Magnetism: no moments survive from a start with parallel spins.", "Band gap (PBE): 1.63 eV, direct, at a point near k = (0, 0, 0.42). Here k is in the reciprocal axes of the conventional cell."]}, "run_times": {"this_calculation": ["The learned potential PET-MAD, first guess at the structure, which DFT may not use (32 atoms): 11 s on 4 vCPUs (AMD EPYC).", "PBE single point (32 atoms, 18 k-points, spin-polarised): 91 s on 4 vCPUs (Intel Xeon).", "PBE single point (32 atoms, 54 k-points): 17 s on 16 vCPUs (Intel Xeon).", "PBE relaxation (32 atoms, 18 k-points, 5 steps): 12 s on 16 vCPUs (AMD EPYC).", "PBE single point with band energies (32 atoms, 18 k-points, bands at 48 k-points): 20 s on 16 vCPUs (AMD EPYC).", "PBE single point with band energies, 2 runs (32 atoms, 18 k-points): 39 s (bands at 4 k-points) and 52 s (bands at 7 k-points) on 4 vCPUs (Intel Xeon).", "Together these used 26 vCPU-minutes."]}}